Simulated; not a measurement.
{"material": "amorphous SiO₂/largely crystalline HfO₂ with an oxide layer of Nb, at 10.9×10¹⁴ cations/cm²", "family": "thinner and thicker dipole layers between amorphous silica and largely crystalline hafnia", "design": {"dopant": "Nb", "codopant": null, "share": 50, "cations": 12}, "added_cations_1e14_per_cm2": {"Nb": 10.88}, "method": "Learned potentials made this structure. NEP89 quenched the two films, and PET-MAD relaxed them, and then, with every mass set to 25 u, melted the middle of the stack at 5000 K, held it at 3200 K for 4.5 ps, cooled it to 1400 K in 9 ps and then to 100 K, and relaxed it. r²SCAN at 500 eV (PAW, Γ point, dipole correction) then relaxed it for up to 12 steps, towards 0.12 eV/Å. Atoms tagged 0 stayed where the potentials put them, and those tagged 2 moved as one body. The undoped stacks' and crystalline oxides' values were calculated beforehand in the DFT code, with the same PAW files. A threshold shift is the vacuum step of a blank, which is the same stack with a layer of HfO₂, less this stack's. The blank's layer has as many cations as this one. What HSE06 adds to the blank is taken from a blank with eight. No cell was tested for whether bonds still join the silica to the hafnia.", "check_against_measurements": "At this dose the method failed its check. With La, Al and Y, mean shifts from the blank were 0.37 V off, where predicting no shift gives 0.29, though the three came out in the measured order. From the stack with no layer, which wasn't the check's zero, they were 0.20 V off. The measured values were interpolated or scaled from other doses, and the other elements and quantities are unchecked at this one. No measured shift was compared for Nb.", "limits": "There is no silicon channel, gate metal or fixed charge, and the layer was put at the interface by hand. The potentials have no explicit long-range electrostatics. PET-MAD's energies favour large dipoles more than r²SCAN's do, so it probably exaggerates differences between layers. The slab's free faces can set its gap. The melt's height is fixed by an assumed volume for each oxide, which the added thickness mostly repeats.", "note": "This is one small glass. Its step scatters from glass to glass by 0.6 to 1.2 V, depending on the layer, so only the mean of many is a prediction. A state's shares are as the DFT code divides it among the atoms, and another division would give other shares.", "zero_of_the_shifts": "The blank only adds HfO₂ to HfO₂, which should shift nothing, yet its vacuum step lies 0.41 ± 0.05 V from that of the stack with no layer, for an unknown cause. So the zero of these shifts is unsure by about that much, and those from the blank were mostly more negative than the measured ones.", "threshold_shift_of_all_cells_V": {"mean": -0.447, "standard_error": 0.063, "cells": 127, "mean_from_the_stack_with_no_layer": -0.03}, "r2SCAN": {"vacuum_step_hafnia_less_silica_eV": -0.802, "slab_gap_eV": 3.195, "highest_filled_state_shares": {"O": 0.96, "Si": 0.0, "Hf": 0.04, "Nb": 0.0}, "lowest_empty_state_shares": {"O": 0.32, "Si": 0.0, "Hf": 0.02, "Nb": 0.66}, "threshold_shift_V": -0.228, "largest_force_left_eV_per_angstrom": 0.118, "dopants": {"Nb": {"effective_coordination_number": 4.73, "oxygen_bond_angstrom": 1.919, "share_of_its_oxygens_on_Si": 0.17, "share_of_its_oxygens_on_Hf": 0.61}}, "Si_O_Si_bridges": 44, "oxygens_on_one_Si": 8, "O_O_bonds": 0}, "structure_from_the_learned_potentials": {"cell_angstrom": [10.5, 10.5, 32.0], "elements": "O Si O Si O O Si Si O Si O Si O O O O Si O O O O Si Si O O O Si O O O O O Si O O O O Si O O O O Si O O Si Si Si O O O Si O O Si O O O O O O Si Si O O O O O Si Si Si Si O Hf O O Hf O O O Hf Hf O O O Hf O Hf O Hf O O Hf O O O O Hf O O O O O Hf Hf O O Hf Hf O O Hf Hf O Hf O O Hf O O O O O O O O Hf O Hf O Hf O O O O O O Hf O O O Hf Hf Hf Nb O O O Nb Nb Nb O O O Nb O Nb O O O O Nb O O O Nb Nb Nb O Nb O O O O O O O O O O O O O O Nb O", "tags": "001110000111110001010111100110010101011101101011111100110110000000000011112222222112121111212222121111112121222222222121111222211122121211112111111111111111111111111111111111111111111111", "positions_angstrom": [[10.264, 2.8, 5.682], [2.263, 7.018, 7.226], [7.466, 8.681, 15.087], [8.917, 10.445, 10.9], [4.437, 6.95, 10.683], [3.798, 2.827, 8.471], [10.419, 5.594, 7.722], [8.931, 3.667, 6.191], [3.517, 6.931, 6.223], [1.434, 8.873, 12.307], [4.976, 1.336, 10.329], [3.691, 2.208, 9.947], [10.043, 4.615, 12.437], [5.4, 9.406, 10.999], [2.628, 7.058, 8.807], [5.298, 7.05, 8.047], [6.586, 6.3, 8.639], [4.787, 3.367, 18.59], [7.691, 7.498, 8.704], [8.845, 6.521, 10.812], [1.378, 5.684, 7.043], [9.05, 1.305, 13.544], [5.206, 7.979, 11.667], [8.919, 3.149, 10.254], [10.026, 0.928, 10.191], [4.754, 1.205, 6.53], [3.985, 2.627, 6.867], [7.462, 0.42, 10.415], [0.061, 1.787, 13.897], [5.816, 10.239, 8.5], [1.142, 0.468, 6.312], [4.004, 4.959, 13.032], [9.658, 3.0, 8.752], [1.931, 3.382, 12.897], [2.437, 2.69, 6.318], [1.381, 3.468, 15.553], [10.167, 6.987, 8.498], [7.349, 6.058, 11.31], [3.752, 3.375, 11.02], [6.661, 7.341, 11.996], [7.506, 3.908, 5.404], [2.236, 8.038, 11.196], [5.933, 0.092, 10.06], [3.308, 9.922, 7.622], [8.404, 2.468, 12.663], [5.055, 7.336, 6.46], [1.065, 0.385, 10.048], [9.064, 7.546, 9.559], [6.472, 5.588, 10.052], [9.019, 0.001, 12.53], [9.262, 8.999, 10.215], [2.929, 4.298, 12.012], [1.452, 8.335, 6.718], [1.031, 9.946, 8.719], [2.86, 6.82, 10.375], [2.289, 1.419, 10.014], [5.306, 8.948, 6.236], [0.071, 7.982, 12.486], [1.514, 0.989, 17.077], [5.923, 6.235, 5.594], [10.247, 4.506, 8.904], [1.723, 9.815, 7.297], [6.281, 4.722, 6.166], [6.855, 5.044, 7.655], [4.933, 3.802, 6.238], [8.547, 2.899, 7.574], [9.44, 5.187, 6.501], [0.447, 2.175, 8.167], [0.943, 2.064, 6.597], [4.836, 10.209, 7.195], [1.475, 2.529, 14.191], [8.806, 3.731, 11.783], [9.521, 3.273, 21.003], [9.284, 9.344, 22.309], [0.532, 6.316, 26.532], [0.527, 8.758, 26.594], [9.282, 2.37, 26.171], [2.278, 6.365, 24.573], [4.028, 6.315, 26.531], [2.279, 1.118, 24.589], [2.278, 7.611, 26.163], [0.901, 3.966, 20.505], [1.674, 6.697, 18.086], [9.278, 9.09, 24.78], [7.113, 9.111, 19.056], [5.781, 2.37, 26.171], [4.031, 0.128, 22.93], [5.257, 7.222, 22.699], [7.207, 3.307, 17.238], [1.877, 6.7, 22.468], [5.776, 6.369, 24.573], [1.593, 2.695, 21.863], [0.531, 4.952, 25.055], [2.279, 3.836, 24.774], [7.53, 8.758, 26.596], [0.529, 3.514, 26.59], [5.879, 8.763, 21.442], [9.279, 7.614, 26.164], [5.926, 6.108, 21.214], [3.755, 8.763, 18.947], [3.465, 7.846, 22.509], [4.286, 5.218, 22.929], [2.696, 0.54, 20.511], [9.245, 5.935, 22.446], [4.029, 10.204, 25.072], [0.522, 10.343, 22.864], [9.282, 6.366, 24.577], [5.84, 0.275, 22.107], [7.53, 10.206, 25.074], [5.781, 3.84, 24.776], [7.53, 1.072, 26.548], [2.28, 2.368, 26.172], [0.529, 10.204, 25.072], [9.283, 3.836, 24.772], [7.532, 4.952, 25.053], [0.532, 1.071, 26.548], [4.027, 8.756, 26.592], [5.825, 4.142, 21.994], [4.03, 1.07, 26.547], [2.089, 9.162, 13.76], [9.642, 6.027, 20.454], [9.213, 8.557, 20.36], [0.212, 0.288, 19.18], [5.78, 9.094, 24.784], [7.533, 3.515, 26.586], [5.78, 1.122, 24.589], [5.778, 7.612, 26.163], [2.139, 2.818, 19.179], [2.127, 10.185, 18.742], [4.37, 2.812, 21.366], [4.029, 4.952, 25.055], [2.278, 9.091, 24.781], [7.566, 4.854, 22.928], [9.28, 1.117, 24.591], [0.153, 7.664, 22.535], [7.527, 6.318, 26.526], [5.532, 0.721, 20.124], [2.15, 0.938, 22.402], [0.546, 5.081, 22.909], [8.109, 1.435, 18.837], [4.028, 3.513, 26.588], [5.393, 9.975, 18.406], [9.191, 8.442, 16.08], [7.256, 7.546, 20.345], [0.376, 7.215, 19.403], [8.685, 10.234, 17.135], [8.132, 1.223, 14.877], [9.991, 8.283, 18.033], [3.911, 6.544, 14.051], [0.086, 6.28, 13.295], [9.035, 10.1, 19.049], [9.808, 6.802, 14.837], [9.684, 2.306, 16.83], [5.882, 5.456, 16.565], [7.755, 1.57, 16.731], [1.838, 6.202, 13.701], [0.811, 2.839, 17.295], [0.011, 9.764, 15.253], [1.38, 8.552, 20.05], [0.246, 4.144, 18.52], [1.733, 5.827, 20.644], [6.483, 7.308, 15.927], [7.533, 10.088, 23.034], [8.677, 0.39, 20.96], [2.408, 9.13, 16.789], [1.758, 10.196, 15.398], [8.033, 2.305, 20.608], [3.469, 7.24, 17.742], [8.048, 6.917, 16.774], [6.177, 4.701, 18.169], [2.26, 5.442, 11.028], [6.174, 0.64, 16.966], [5.742, 6.475, 14.346], [1.204, 10.249, 11.532], [4.293, 8.086, 13.004], [3.804, 0.779, 18.223], [7.119, 6.088, 18.977], [5.294, 8.303, 17.026], [6.842, 3.739, 20.163], [8.014, 7.554, 22.316], [4.398, 5.976, 18.574], [6.878, 2.161, 22.143], [7.552, 4.723, 12.142], [3.463, 6.719, 15.845], [3.905, 2.158, 19.654], [2.475, 1.3, 14.553]]}, "structure_after_r2SCAN": {"cell_angstrom": [10.5, 10.5, 32.0], "elements": "O Si O Si O O Si Si O Si O Si O O O O Si O O O O Si Si O O O Si O O O O O Si O O O O Si O O O O Si O O Si Si Si O O O Si O O Si O O O O O O Si Si O O O O O Si Si Si Si O Hf O O Hf O O O Hf Hf O O O Hf O Hf O Hf O O Hf O O O O Hf O O O O O Hf Hf O O Hf Hf O O Hf Hf O Hf O O Hf O O O O O O O O Hf O Hf O Hf O O O O O O Hf O O O Hf Hf Hf Nb O O O Nb Nb Nb O O O Nb O Nb O O O O Nb O O O Nb Nb Nb O Nb O O O O O O O O O O O O O O Nb O", "tags": "001110000111110001010111100110010101011101101011111100110110000000000011112222222112121111212222121111112121222222222121111222211122121211112111111111111111111111111111111111111111111111", "positions_angstrom": [[10.264, 2.8, 5.682], [2.263, 7.018, 7.226], [7.594, 8.11, 15.228], [8.896, 10.374, 10.909], [4.478, 6.799, 10.686], [3.798, 2.827, 8.471], [10.419, 5.594, 7.722], [8.931, 3.667, 6.191], [3.517, 6.931, 6.223], [1.505, 8.767, 12.28], [4.909, 1.239, 10.347], [3.657, 2.145, 9.926], [10.163, 4.443, 12.337], [5.356, 9.278, 10.974], [2.628, 7.058, 8.807], [5.298, 7.05, 8.047], [6.586, 6.3, 8.639], [4.781, 2.729, 18.604], [7.691, 7.498, 8.704], [8.895, 6.446, 10.783], [1.378, 5.684, 7.043], [9.101, 1.144, 13.562], [5.238, 7.847, 11.672], [8.923, 3.073, 10.243], [10.007, 0.864, 10.222], [4.754, 1.205, 6.53], [3.985, 2.627, 6.867], [7.417, 0.328, 10.473], [0.117, 1.574, 13.929], [5.816, 10.239, 8.5], [1.142, 0.468, 6.312], [4.148, 4.761, 12.963], [9.658, 3.0, 8.752], [2.023, 3.228, 13.051], [2.437, 2.69, 6.318], [1.416, 3.091, 15.713], [10.167, 6.987, 8.498], [7.417, 5.969, 11.301], [3.671, 3.301, 10.997], [6.718, 7.254, 11.972], [7.506, 3.908, 5.404], [2.36, 8.009, 11.16], [5.891, 0.008, 10.084], [3.308, 9.922, 7.622], [8.49, 2.366, 12.719], [5.055, 7.336, 6.46], [1.044, 0.329, 10.076], [9.065, 7.511, 9.561], [6.537, 5.533, 10.033], [9.035, -0.128, 12.528], [9.266, 8.947, 10.224], [2.919, 4.185, 12.071], [1.452, 8.335, 6.718], [1.031, 9.946, 8.719], [2.898, 6.733, 10.37], [2.249, 1.378, 9.998], [5.306, 8.948, 6.236], [0.19, 7.806, 12.445], [1.566, 0.47, 17.156], [5.923, 6.235, 5.594], [10.247, 4.506, 8.904], [1.723, 9.815, 7.297], [6.281, 4.722, 6.166], [6.855, 5.044, 7.655], [4.933, 3.802, 6.238], [8.547, 2.899, 7.574], [9.44, 5.187, 6.501], [0.447, 2.175, 8.167], [0.943, 2.064, 6.597], [4.836, 10.209, 7.195], [1.55, 2.26, 14.288], [8.858, 3.61, 11.789], [9.501, 2.626, 21.072], [9.29, 8.618, 22.345], [0.52, 5.523, 26.539], [0.515, 7.965, 26.6], [9.269, 1.577, 26.178], [2.266, 5.572, 24.58], [4.015, 5.522, 26.537], [2.267, 0.325, 24.596], [2.266, 6.818, 26.169], [0.899, 3.315, 20.632], [1.724, 6.149, 18.11], [9.266, 8.297, 24.787], [7.19, 8.479, 19.089], [5.769, 1.577, 26.178], [4.028, -0.624, 22.932], [5.288, 6.491, 22.721], [7.239, 2.659, 17.313], [1.892, 6.004, 22.517], [5.763, 5.576, 24.58], [1.576, 1.94, 21.906], [0.519, 4.159, 25.062], [2.267, 3.043, 24.781], [7.518, 7.965, 26.602], [0.517, 2.721, 26.597], [5.873, 8.045, 21.433], [9.266, 6.821, 26.171], [5.942, 5.4, 21.214], [3.774, 8.125, 18.952], [3.497, 7.12, 22.572], [4.29, 4.487, 22.93], [2.745, -0.128, 20.51], [9.237, 5.19, 22.459], [4.017, 9.411, 25.078], [0.534, 9.582, 22.872], [9.27, 5.573, 24.583], [5.835, -0.444, 22.126], [7.518, 9.413, 25.081], [5.768, 3.047, 24.783], [7.518, 0.279, 26.555], [2.267, 1.574, 26.178], [0.517, 9.411, 25.079], [9.271, 3.043, 24.779], [7.52, 4.159, 25.06], [0.52, 0.278, 26.555], [4.015, 7.963, 26.599], [5.828, 3.436, 21.988], [4.018, 0.277, 26.554], [2.2, 8.992, 13.71], [9.684, 5.348, 20.486], [9.265, 7.852, 20.387], [0.278, -0.338, 19.283], [5.768, 8.301, 24.791], [7.52, 2.722, 26.593], [5.768, 0.329, 24.596], [5.766, 6.819, 26.169], [2.154, 2.196, 19.254], [2.163, 9.545, 18.752], [4.369, 2.103, 21.404], [4.017, 4.159, 25.062], [2.266, 8.298, 24.788], [7.556, 4.111, 22.94], [9.268, 0.324, 24.597], [0.146, 6.92, 22.593], [7.515, 5.524, 26.533], [5.567, 0.05, 20.15], [2.152, 0.189, 22.416], [0.561, 4.327, 22.871], [8.16, 0.783, 18.893], [4.016, 2.72, 26.594], [5.458, 9.341, 18.421], [9.358, 7.935, 16.124], [7.277, 6.882, 20.358], [0.43, 6.582, 19.49], [8.794, 9.678, 17.172], [8.188, 0.894, 14.878], [10.136, 7.774, 18.094], [4.104, 6.266, 14.064], [0.271, 6.077, 13.199], [9.113, 9.452, 19.098], [9.986, 6.442, 14.768], [9.747, 1.743, 16.941], [6.071, 4.799, 16.538], [7.838, 0.974, 16.77], [2.016, 6.009, 13.649], [0.865, 2.328, 17.404], [0.134, 9.333, 15.295], [1.434, 7.887, 20.173], [0.276, 3.582, 18.649], [1.771, 5.175, 20.677], [6.689, 6.676, 16.071], [7.513, 9.336, 23.04], [8.705, -0.311, 21.007], [2.545, 8.628, 16.725], [1.863, 9.83, 15.449], [8.044, 1.606, 20.655], [3.519, 6.631, 17.729], [8.308, 6.326, 16.844], [6.188, 4.057, 18.196], [2.258, 5.381, 11.085], [6.271, 0.005, 17.005], [5.912, 6.106, 14.375], [1.208, 10.153, 11.535], [4.425, 7.866, 13.073], [3.848, 0.132, 18.243], [7.155, 5.443, 18.972], [5.425, 7.644, 17.124], [6.854, 3.043, 20.166], [8.012, 6.819, 22.322], [4.444, 5.32, 18.514], [6.863, 1.451, 22.162], [7.636, 4.641, 12.145], [3.567, 6.174, 15.845], [3.924, 1.497, 19.677], [2.518, 1.008, 14.628]]}, "run_times": ["melt and quench of 2 cells with the learned potential PET-MAD, 64 runs (186 atoms): 3,165 to 6,610 s each on 4 vCPUs (AMD EPYC, Intel Xeon).", "r²SCAN relaxation, 128 runs (186 atoms): 113 to 1,153 s each on 16 vCPUs (AMD EPYC, Intel Xeon).", "HSE06 single point, 4 runs (186 atoms): 591 to 1,228 s each on 16 vCPUs (AMD EPYC, Intel Xeon)."]}